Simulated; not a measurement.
{"material": "amorphous SiO₂/largely crystalline HfO₂ with an oxide layer of 50% Dy and 50% Y", "family": "dipole layers between amorphous silica and largely crystalline hafnia", "design": {"dopant": "Dy", "codopant": "Y", "share": 50}, "added_cations_1e14_per_cm2": {"Dy": 3.63, "Y": 3.63}, "method": "Learned potentials made this structure. NEP89 quenched the two films, and PET-MAD relaxed them, and then, with every mass set to 25 u, melted the middle of the stack at 5000 K, held it at 3200 K for 4.5 ps, cooled it to 1400 K in 9 ps and then to 100 K, and relaxed it. r²SCAN in our DFT code at 500 eV (PAW, Γ point, dipole correction) then relaxed it for up to 12 steps, towards 0.12 eV/Å. Atoms tagged 0 stayed where the potentials put them, and those tagged 2 moved as one body. The undoped stacks' and crystalline oxides' values were calculated beforehand in our DFT code, with the same PAW files. A threshold shift is the vacuum step of a blank, which is the same stack with a layer of HfO₂, less this stack's. The learned potential is poor for open 4f shells, so it melted Y in place of Dy, and only the DFT relaxation tells the two apart. There Dy is trivalent, with its 4f electrons held in the core, so their levels are left out of the gap.", "check_against_measurements": "This method missed its check: for six elements, differences between mean shifts were 0.32 V off, where 0.25 was allowed and predicting no change gives 0.44. That supports a large change's direction, and not its size. The other quantities are unchecked. Measured with Dy alone, in other stacks: about −0.25 V from a 1 nm cap, of which an unknown share reached the interface (Van Elshocht et al., Journal of Vacuum Science and Technology B 27, 209, 2009). Measured with Y alone, in other stacks: −0.14 V for 0.1 nm of its oxide, and −0.22 V for 0.7 nm (Zheng et al., IEEE Transactions on Electron Devices, 2022).", "limits": "There is no silicon channel, gate metal or fixed charge, and the layer was put at the interface by hand. The potentials have no explicit long-range electrostatics. PET-MAD's energies favour large dipoles more than r²SCAN's do, so it probably exaggerates differences between layers. The slab's free faces can set its gap. The melt's height is fixed by an assumed volume for each oxide, which the added thickness mostly repeats.", "note": "This is one small glass. Its step scatters from glass to glass by 0.6 to 1.2 V, depending on the layer, so only the mean of many is a prediction. A state's shares are as our DFT code divides it among the atoms, and another division would give other shares.", "caution": "Some of these results are doubtful; see the notes after them.", "zero_of_the_shifts": "The blank only adds HfO₂ to HfO₂, which should shift nothing, yet its vacuum step lies 0.26 ± 0.05 V from that of the stack with no layer, for an unknown cause. So the zero of these shifts is unsure by about that much, and those from the blank were mostly more negative than the measured ones.", "threshold_shift_of_all_cells_V": {"mean": -0.301, "standard_error": 0.07, "cells": 128, "mean_from_the_stack_with_no_layer": -0.036}, "r2SCAN": {"vacuum_step_hafnia_less_silica_eV": -1.821, "slab_gap_eV": 4.064, "highest_filled_state_shares": {"Si": 0.03, "O": 0.95, "Hf": 0.0, "Y": 0.0, "Dy": 0.01}, "lowest_empty_state_shares": {"Si": 0.0, "O": 0.4, "Hf": 0.59, "Y": 0.0, "Dy": 0.0}, "threshold_shift_V": 0.969, "largest_force_left_eV_per_angstrom": 0.102, "dopants": {"Dy": {"effective_coordination_number": 5.07, "oxygen_bond_angstrom": 2.266, "share_of_its_oxygens_on_Si": 0.79, "share_of_its_oxygens_on_Hf": 0.26}, "Y": {"effective_coordination_number": 5.6, "oxygen_bond_angstrom": 2.278, "share_of_its_oxygens_on_Si": 0.41, "share_of_its_oxygens_on_Hf": 0.68}}, "Si_O_Si_bridges": 40, "oxygens_on_one_Si": 16, "O_O_bonds": 0}, "structure_from_the_learned_potentials": {"cell_angstrom": [10.5, 10.5, 29.0], "elements": "Si O Si O O O O O O Si O O O O Si Si O Si O Si O O O O Si O Si Si O O Si O O Si Si Si O O O Si O Si O O O Si Si Si Si O O O O O O O O O O O Si Si O O Si O O Si O O O O O O O Hf Hf O O Hf O O O Hf O O Hf O Hf O O Hf O Hf O O Hf Hf O O Hf O O Hf O O O O Hf Hf Hf O O O O O Hf O Hf O O O O O O O O Hf Hf O O O Hf Hf Hf O O O O O O Hf Hf O O O O O Y O Dy O O Dy O Dy O Y O Y O O Dy Y", "tags": "00010100001101010001111001111001111101100101001000011001000111011110001111212111112121212121211111221211212122221112212222211211122122121222122211111111111111111111", "positions_angstrom": [[9.522, 5.212, 6.399], [1.116, 10.161, 7.609], [8.882, 2.516, 6.392], [7.658, 0.235, 15.358], [2.77, 6.05, 5.566], [5.644, 2.169, 15.173], [8.828, 3.955, 5.615], [6.67, 3.954, 8.965], [2.35, 8.626, 5.684], [1.227, 9.735, 6.02], [6.607, 7.396, 15.568], [9.543, 5.949, 12.518], [7.623, 1.512, 6.125], [4.204, 8.383, 9.991], [9.323, 7.994, 6.338], [3.475, 4.419, 9.122], [2.025, 3.406, 5.304], [4.542, 7.228, 8.849], [2.175, 1.933, 7.354], [1.337, 1.919, 13.608], [9.347, 0.522, 10.466], [0.922, 1.945, 9.558], [1.765, 2.091, 12.015], [5.944, 7.46, 8.031], [6.15, 8.318, 6.651], [0.903, 8.672, 9.954], [8.746, 7.276, 13.207], [10.184, 7.823, 9.421], [2.736, 0.158, 9.508], [8.635, 5.38, 7.766], [1.447, 2.0, 5.897], [6.896, 10.094, 10.598], [6.275, 2.111, 10.886], [6.062, 0.617, 11.529], [9.829, 5.232, 11.05], [1.311, 3.008, 10.74], [1.71, 0.561, 5.176], [4.307, 3.081, 9.416], [2.523, 9.455, 12.01], [3.375, 7.465, 6.134], [9.518, 6.581, 5.556], [6.177, 0.657, 14.768], [7.717, 8.217, 6.231], [4.346, 5.75, 9.472], [3.365, 7.484, 7.76], [2.111, 4.739, 6.28], [2.783, 5.998, 14.548], [8.258, 4.146, 8.742], [6.875, 0.624, 7.291], [3.033, 4.495, 7.576], [9.944, 7.774, 7.844], [6.365, 0.598, 13.117], [0.188, 3.934, 11.445], [5.924, 9.937, 6.743], [8.842, 2.826, 7.99], [8.794, 8.517, 9.958], [4.935, 7.755, 5.679], [0.576, 4.932, 6.778], [10.242, 9.147, 5.65], [10.394, 6.33, 10.042], [8.285, 10.075, 9.758], [5.842, 2.651, 9.42], [5.98, 1.523, 8.283], [9.302, 8.761, 12.835], [3.442, 9.694, 10.648], [8.622, 4.515, 10.266], [7.258, 6.719, 13.153], [1.67, 0.915, 8.507], [10.326, 1.927, 6.02], [8.086, 10.448, 8.136], [2.235, 4.186, 10.124], [1.548, 6.098, 13.552], [8.417, 5.227, 16.13], [4.048, 5.011, 14.149], [1.532, 4.566, 23.819], [1.654, 10.348, 17.962], [8.537, 6.011, 22.289], [1.32, 8.771, 19.224], [3.514, 6.489, 18.151], [10.23, 7.534, 19.71], [1.572, 0.999, 20.057], [3.332, 1.099, 18.063], [6.78, 2.176, 21.813], [10.351, 2.323, 19.618], [1.526, 2.123, 23.756], [6.984, 6.448, 18.155], [3.281, 3.419, 23.395], [1.395, 9.906, 16.059], [6.782, 3.426, 23.4], [1.552, 3.527, 19.798], [5.035, 9.817, 23.816], [3.238, 2.443, 19.672], [10.279, 7.418, 21.798], [3.216, 7.744, 19.654], [8.502, 0.97, 20.093], [5.001, 1.034, 20.186], [8.355, 10.338, 18.299], [5.024, 10.362, 18.579], [6.785, 10.146, 22.002], [8.538, 9.823, 23.813], [6.8, 2.449, 19.734], [3.285, 4.89, 22.004], [3.51, 9.085, 17.95], [6.738, 7.704, 19.732], [10.282, 10.145, 21.992], [5.006, 3.525, 19.953], [3.28, 2.168, 21.808], [5.138, 5.237, 16.448], [5.035, 0.76, 22.293], [10.285, 8.672, 23.382], [1.533, 0.757, 22.281], [10.274, 2.172, 21.802], [9.987, 6.467, 18.004], [3.454, 3.746, 17.946], [8.557, 6.215, 20.161], [8.533, 2.13, 23.765], [5.035, 6.008, 22.292], [6.7, 1.074, 18.204], [3.286, 8.671, 23.386], [6.795, 7.424, 21.807], [3.289, 7.417, 21.803], [3.287, 10.142, 21.995], [5.029, 4.569, 23.824], [4.982, 8.852, 20.002], [8.58, 8.792, 19.64], [1.535, 7.375, 23.751], [6.536, 9.023, 18.014], [8.258, 7.229, 16.573], [8.58, 4.834, 18.432], [8.545, 7.38, 23.764], [6.784, 4.896, 22.01], [5.128, 6.301, 20.12], [8.533, 0.764, 22.287], [1.534, 6.003, 22.285], [5.097, 4.977, 18.459], [5.028, 2.126, 23.769], [9.358, 7.314, 14.789], [5.04, 7.376, 23.762], [8.534, 4.574, 23.82], [10.284, 4.89, 21.999], [1.522, 6.378, 20.083], [6.79, 8.673, 23.392], [10.28, 3.42, 23.391], [1.536, 9.817, 23.806], [4.945, 10.077, 15.242], [9.178, 9.018, 16.963], [8.603, 3.472, 19.957], [4.537, 0.181, 11.332], [9.626, 9.83, 14.938], [2.016, 5.18, 15.858], [3.863, 3.277, 15.668], [2.718, 1.697, 14.463], [3.318, 7.525, 14.922], [0.288, 9.91, 11.548], [10.23, 3.726, 18.015], [0.009, 5.086, 14.618], [10.246, 0.794, 18.127], [6.34, 5.422, 14.647], [0.397, 3.042, 14.231], [1.584, 5.044, 18.142], [6.813, 3.846, 18.216], [0.627, 0.411, 13.628], [2.885, 9.872, 14.287], [4.734, 7.765, 16.509]]}, "structure_after_r2SCAN": {"cell_angstrom": [10.5, 10.5, 29.0], "elements": "Si O Si O O O O O O Si O O O O Si Si O Si O Si O O O O Si O Si Si O O Si O O Si Si Si O O O Si O Si O O O Si Si Si Si O O O O O O O O O O O Si Si O O Si O O Si O O O O O O O Hf Hf O O Hf O O O Hf O O Hf O Hf O O Hf O Hf O O Hf Hf O O Hf O O Hf O O O O Hf Hf Hf O O O O O Hf O Hf O O O O O O O O Hf Hf O O O Hf Hf Hf O O O O O O Hf Hf O O O O O Y O Dy O O Dy O Dy O Y O Y O O Dy Y", "tags": "00010100001101010001111001111001111101100101001000011001000111011110001111212111112121212121211111221211212122221112212222211211122122121222122211111111111111111111", "positions_angstrom": [[9.522, 5.212, 6.399], [1.116, 10.161, 7.609], [8.882, 2.516, 6.392], [7.976, 0.197, 15.318], [2.77, 6.05, 5.566], [5.956, 2.16, 14.943], [8.828, 3.955, 5.615], [6.67, 3.954, 8.965], [2.35, 8.626, 5.684], [1.227, 9.735, 6.02], [6.808, 7.39, 15.077], [9.676, 5.974, 12.37], [7.623, 1.512, 6.125], [4.253, 8.4, 9.974], [9.323, 7.994, 6.338], [3.502, 4.43, 9.101], [2.025, 3.406, 5.304], [4.542, 7.228, 8.849], [2.175, 1.933, 7.354], [1.586, 1.953, 13.481], [9.213, 0.528, 10.446], [0.879, 1.883, 9.579], [1.959, 2.131, 11.873], [5.944, 7.46, 8.031], [6.15, 8.318, 6.651], [0.844, 8.73, 9.922], [8.947, 7.426, 12.854], [10.159, 7.83, 9.414], [2.751, 0.187, 9.549], [8.635, 5.38, 7.766], [1.447, 2.0, 5.897], [6.804, 10.026, 10.486], [6.271, 2.07, 10.891], [6.127, 0.554, 11.516], [9.911, 5.22, 10.94], [1.356, 3.028, 10.672], [1.71, 0.561, 5.176], [4.317, 3.093, 9.445], [2.551, 9.387, 11.936], [3.375, 7.465, 6.134], [9.518, 6.581, 5.556], [6.484, 0.632, 14.709], [7.717, 8.217, 6.231], [4.361, 5.755, 9.483], [3.365, 7.484, 7.76], [2.111, 4.739, 6.28], [3.041, 6.006, 14.032], [8.258, 4.146, 8.742], [6.875, 0.624, 7.291], [3.033, 4.495, 7.576], [9.944, 7.774, 7.844], [6.615, 0.447, 13.056], [0.209, 3.892, 11.396], [5.924, 9.937, 6.743], [8.842, 2.826, 7.99], [8.717, 8.444, 9.899], [4.935, 7.755, 5.679], [0.576, 4.932, 6.778], [10.242, 9.147, 5.65], [10.458, 6.304, 9.92], [8.239, 10.007, 9.73], [5.851, 2.643, 9.424], [5.98, 1.523, 8.283], [9.596, 8.879, 12.524], [3.504, 9.686, 10.645], [8.645, 4.506, 10.259], [7.441, 6.969, 12.667], [1.67, 0.915, 8.507], [10.326, 1.927, 6.02], [8.086, 10.448, 8.136], [2.205, 4.219, 10.025], [1.77, 6.08, 13.084], [8.592, 5.232, 15.579], [4.298, 5.012, 13.618], [1.76, 4.436, 23.237], [1.862, 10.245, 17.506], [8.766, 5.881, 21.707], [1.526, 8.678, 18.762], [3.749, 6.37, 17.667], [10.409, 7.45, 19.125], [1.79, 0.87, 19.486], [3.515, 0.995, 17.499], [7.008, 2.045, 21.231], [10.569, 2.226, 19.029], [1.754, 1.992, 23.174], [7.167, 6.344, 17.651], [3.509, 3.288, 22.813], [1.629, 9.742, 15.593], [7.01, 3.295, 22.817], [1.787, 3.394, 19.234], [5.263, 9.687, 23.233], [3.487, 2.32, 19.102], [10.507, 7.288, 21.216], [3.399, 7.657, 19.116], [8.714, 0.861, 19.504], [5.201, 0.895, 19.575], [8.546, 10.271, 17.701], [5.225, 10.27, 17.89], [7.013, 10.015, 21.42], [8.766, 9.693, 23.231], [7.017, 2.334, 19.163], [3.513, 4.759, 21.421], [3.657, 8.962, 17.418], [6.944, 7.64, 19.197], [10.51, 10.014, 21.41], [5.237, 3.416, 19.421], [3.508, 2.038, 21.226], [5.398, 5.222, 15.923], [5.264, 0.63, 21.711], [10.513, 8.542, 22.799], [1.761, 0.626, 21.699], [10.502, 2.042, 21.22], [10.228, 6.339, 17.431], [3.714, 3.655, 17.408], [8.812, 6.077, 19.585], [8.762, 2.0, 23.183], [5.264, 5.878, 21.71], [6.88, 1.0, 17.644], [3.515, 8.54, 22.804], [7.024, 7.293, 21.225], [3.517, 7.286, 21.221], [3.515, 10.011, 21.413], [5.257, 4.439, 23.241], [5.196, 8.742, 19.367], [8.772, 8.691, 19.132], [1.763, 7.245, 23.169], [6.818, 8.906, 17.452], [8.415, 7.209, 16.146], [8.812, 4.724, 17.866], [8.773, 7.249, 23.182], [7.012, 4.766, 21.428], [5.38, 6.178, 19.593], [8.761, 0.634, 21.705], [1.762, 5.873, 21.703], [5.355, 4.883, 17.953], [5.256, 1.996, 23.187], [9.546, 7.416, 14.429], [5.268, 7.246, 23.18], [8.762, 4.443, 23.238], [10.512, 4.76, 21.417], [1.729, 6.262, 19.52], [7.018, 8.543, 22.809], [10.509, 3.289, 22.809], [1.764, 9.687, 23.224], [5.265, 10.105, 15.298], [9.538, 8.858, 16.63], [8.835, 3.353, 19.382], [4.568, 0.123, 11.489], [9.97, 9.762, 14.657], [2.327, 5.26, 15.396], [4.164, 3.329, 15.206], [3.005, 1.641, 14.219], [3.632, 7.518, 14.407], [0.461, 10.241, 11.326], [10.463, 3.634, 17.446], [0.244, 5.169, 14.318], [10.47, 0.728, 17.536], [6.58, 5.501, 14.045], [0.768, 3.136, 14.136], [1.824, 4.949, 17.634], [7.043, 3.745, 17.667], [0.759, 0.548, 13.442], [3.199, 9.847, 14.015], [4.956, 7.591, 16.094]]}, "notes_on_the_results": {"known_limit": "Where our DFT code holds a lanthanide's 4f shell in the core, it uses pslibrary's PAW files with an added f projector. That projector was set by agreement with VASP, so a repeat in VASP isn't wholly independent. "}, "run_times": ["melt and quench of 2 cells with the learned potential PET-MAD, 64 runs (164 atoms): 2,441 to 5,552 s each on 4 vCPUs (AMD EPYC, Intel Xeon).", "r²SCAN relaxation in our DFT code, 128 runs (164 atoms): 108 to 2,228 s each on 16 vCPUs (AMD EPYC, Intel Xeon).", "HSE06 single point in our DFT code, 4 runs (164 atoms): 458 to 1,429 s each on 16 vCPUs (AMD EPYC, Intel Xeon)."]}